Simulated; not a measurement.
{"material": "amorphous Hf₅₈Al₄₂ oxynitride with 7% N", "nominal_atomic_percent": {"Al": 15.39, "Hf": 21.25, "N": 4.44, "O": 58.93}, "how_its_cells_were_made": "The learned potential PET-MAD-S 1.6 cooled 6 melts of about 101 atoms (starting temperature 3700 to 4400 K) at 81 to 97 K/ps, with its pressure corrected to DFT's, to 45% of their starting temperature, and then to 300 K in a few ps. VASP, in r²SCAN+rVV10 without spin, then relaxed each glass's atoms and volume at 0 K. Springs kept the hot anions from pairing. So fast a quench leaves more disorder than a real glass has, and the composition may really crystallise or unmix.", "cell": "Number 2 of 6. One cell's values scatter about the glass's.", "atoms_in_the_cell": {"Al": 15, "Hf": 22, "N": 5, "O": 59}, "structure": {"method": "A learned potential's quench, last relaxed in r²SCAN+rVV10 by our DFT code.", "cubic_cell_side_angstrom": 10.517, "positions_angstrom": {"Al": [[0.04, 2.37, 2.08], [3.06, 7.5, 0.33], [3.8, 5.77, 5.75], [8.81, 10.28, 6.27], [0.78, 5.18, 5.79], [2.85, 8.13, 3.38], [3.89, 9.85, 8.84], [9.05, 2.21, 9.55], [9.73, 4.95, 0.56], [9.37, 4.68, 3.66], [7.73, 2.12, 3.35], [10.12, 7.79, 4.1], [6.76, 5.24, 0.42], [6.39, 1.81, 6.17], [0.46, 8.7, 1.7]], "Hf": [[7.66, 4.53, 8.21], [1.58, 8.41, 6.38], [5.87, 8.26, 5.3], [4.66, 6.84, 8.32], [1.83, 2.49, 9.82], [5.74, 2.14, 0.24], [0.96, 5.91, 8.99], [4.61, 5.7, 2.72], [8.9, 7.73, 10.23], [0.59, 10.0, 9.06], [6.89, 9.98, 8.6], [7.45, 7.57, 2.46], [6.74, 5.02, 5.16], [9.05, 7.55, 7.12], [2.79, 3.26, 3.81], [3.35, 0.53, 5.71], [0.28, 0.54, 4.33], [4.35, 3.15, 8.06], [0.26, 2.53, 7.01], [2.64, 0.17, 1.38], [8.62, 0.14, 1.29], [5.27, 0.31, 3.18]], "N": [[0.2, 1.47, 8.81], [10.01, 9.46, 0.16], [3.72, 1.49, 4.0], [10.16, 9.22, 5.36], [9.28, 1.2, 3.05]], "O": [[3.35, 4.25, 2.28], [9.51, 1.34, 5.84], [7.76, 3.88, 3.75], [2.36, 4.81, 5.16], [9.59, 1.87, 0.67], [1.01, 2.45, 3.58], [6.21, 5.78, 9.26], [8.29, 6.17, 0.96], [0.13, 6.59, 0.29], [5.49, 6.52, 6.36], [0.23, 6.84, 5.71], [4.18, 8.34, 9.78], [1.63, 1.96, 1.23], [2.36, 2.7, 7.84], [7.68, 8.67, 6.04], [9.25, 6.12, 8.71], [5.97, 3.88, 1.21], [2.86, 6.26, 9.58], [2.91, 7.02, 6.85], [6.57, 1.5, 4.48], [2.51, 9.77, 7.59], [1.1, 7.69, 3.13], [6.63, 3.54, 6.53], [2.53, 0.33, 9.83], [3.77, 9.46, 2.6], [7.72, 0.93, 9.9], [5.24, 8.84, 7.63], [10.14, 4.13, 5.11], [6.87, 1.28, 1.94], [4.46, 1.04, 1.38], [1.91, 8.78, 0.61], [0.74, 4.66, 7.44], [5.93, 6.51, 1.43], [3.85, 2.85, 9.99], [1.49, 1.33, 5.84], [8.98, 6.42, 3.71], [5.24, 0.4, 9.28], [4.72, 1.65, 6.75], [8.95, 3.05, 7.94], [7.48, 8.86, 0.75], [3.31, 6.98, 1.94], [3.89, 7.05, 4.36], [0.51, 7.91, 8.21], [4.09, 4.95, 7.45], [10.03, 4.15, 2.12], [9.34, 9.75, 7.9], [8.33, 4.07, 10.21], [7.26, 0.54, 6.98], [1.01, 10.24, 2.55], [9.32, 8.63, 2.56], [6.21, 3.1, 8.96], [4.93, 9.94, 5.13], [6.39, 6.62, 3.94], [6.55, 9.11, 3.41], [4.8, 4.59, 4.6], [2.39, 9.34, 4.85], [7.69, 8.08, 8.66], [8.01, 5.83, 6.55], [0.62, 4.18, 10.08]]}}, "density": {"method": "The volume that VASP's r²SCAN+rVV10 gave after the learned potential's quench.", "known_error": "It was 4% from the measured density (root mean square) in 45 oxide glasses and dense films.", "g_per_cm3": 7.63}, "thermal_conductivity": {"method": "Calculated by the harmonic theory of Allen and Feldman, in r²SCAN+rVV10 without spin, by our plane-wave PAW DFT code. That relaxed the cell's atoms again at its volume, to 0.003 eV/Å, and found its force constants by perturbation theory, at 500 eV and Γ. They were interpolated to 4×4×4 wavevectors, with the long-ranged forces of the Born charges. A mode's diffusivity sums its couplings to the others by the heat flux, and we gave that sum's delta function a Gaussian's standard deviation of 1.3 meV, which is four spacings of the lower half of the modes. The modes have Bose–Einstein statistics, and the structure is frozen at every temperature. Anharmonicity, the long free paths of sound waves, any electrons' heat and a film's interfaces are left out.", "known_error": "It usually reads low, and it failed its check on films. For about 55 bulk oxide glasses at room temperature, it gave a median 0.8 of the measured value, and 0.65 to 1.1 for eight in ten. About a quarter of those were measured as diffusivities, which we multiplied by our own heat capacities. For 19 oxide and nitride films the median was 0.8 too, but that range was 0.5 to 1.6, and it predicted the changes between one laboratory's films no better than assuming none. In–Zn and In–Ga–Zn oxides read 0.45 to 0.75, and no oxide of Hf or Zr could be checked. Other temperatures are nearly unchecked, and the cold values can be much lower still, as Si₃N₄'s was at 100 K.", "at_300_k_w_per_m_k": 0.89, "along_x_y_and_z_at_300_k_w_per_m_k": [0.901, 0.862, 0.907], "by_temperature_w_per_m_k": {"100 K": 0.386, "150 K": 0.563, "200 K": 0.705, "250 K": 0.811, "300 K": 0.89, "400 K": 0.991, "500 K": 1.05, "600 K": 1.08}}, "dielectric_response": {"method": "Perturbation theory in r²SCAN+rVV10 by our DFT code, on a shifted 2×2×2 mesh, with the ions' part from the harmonic modes at Γ. One soft mode can dominate that part in a cell.", "known_error": "These weren't themselves checked against measurements. In 356 oxide cells both constants were a median 2% above those of a method in VASP, whose static constant erred by about 25% against measured oxides. That one was 1.6 to 1.8 times too high for five of nine films with much La or Zr, and only 0.4 to 0.6 of the four highest measured constants, those of Nb₂O₅, SrTa₂O₆, LaLuO₃ and a bismuth borate.", "electronic_dielectric_constant": 4.09, "static_dielectric_constant": 17.7, "mean_born_charges_e": {"Al": 2.95, "Hf": 4.84, "N": -2.85, "O": -2.31}}, "run_times": ["r²SCAN+rVV10 relaxation, perturbation theory with a field and Allen–Feldman sums in our DFT code (101 atoms): 609 s on 16 vCPUs (AMD EPYC)."]}